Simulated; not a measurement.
{"material": "amorphous Hf₀.₉Mg₀.₁O₁.₃₈N₀.₃₅ on SiGe", "family": "amorphous insulators on silicon, germanium and other cubic channels", "design": {"channel": "SiGe", "host": "Hf", "guest": "Mg", "share": 0.1, "nitrogen": 0.2}, "what": "one periodic stack of amorphous Hf₀.₉Mg₀.₁O₁.₃₈N₀.₃₅ and SiGe(001), with two interfaces", "formula": "Hf40Mg4Ge44N18O73Si44", "method": "A stack is periodic, with two abrupt interfaces on SiGe(001), and has no native oxide, interlayer, hydrogen or fixed charge. The insulator has just enough extra anions to take the electrons of the faces' cut bonds. The channel is an unstrained, ordered cell of eight atoms, and not a random alloy. The insulator was melted and quenched between the faces by the learned potential PET-MAD, with every mass set to 25 u, under restraints that keep the channel whole, its back bonds free of anions, the anions apart and the film unpolarised. Then r²SCAN relaxed it for up to about eight steps at one k-point, with the channel's inner planes held, and lined up the two sides by the potentials at their atoms. The insulator's edges are medians over 6 cells of the glass alone, which PET-MAD quenched and r²SCAN relaxed. They are from PBE0 with 1/ε∞ of exact exchange, in one snapshot of PET-MAD's zero-point and 300 K vibrations. The channel's edges are HSE06's at r²SCAN's lattice, with the valence edge raised as spin–orbit coupling raises r²SCAN's. The code is our DFT code, but for the channel's lattice and spin–orbit shift and the glass's ε∞, which are VASP's.", "check_against_measurements": {"summary": "This method failed its check, against internal photoemission from one group on 12 channels and photoemission from seven groups on silicon. Between channels, a change in the insulator's conduction edge over the channel's valence edge was 0.68 eV off (root mean square), where 0.5 was allowed and predicting no change gives 0.70. A change of insulator was 0.69 eV off for electrons, against 0.64, and 0.87 for holes, against 0.92. Without silica, both were about twice as far off as predicting no change. Against internal photoemission, the conduction edges of insulators other than silica lay 0.5 eV too low on silicon, on average, and 0.5 eV too high on germanium. Barriers for holes were 0.7 eV too high on average, and Al₂O₃'s and HfO₂'s on silicon 0.9 to 2.3 eV too high. Nine of the alloy channels weren't compared, SiGe among them. The channel's gap, which the barrier for electrons subtracts, is unchecked, as are the density, the permittivity and the bonds.", "properties": {}}, "caveats": ["The potential feels no long-range field, and it sets where the ions near the interface end up, and so the interface's dipole. Melting eight pairs again in r²SCAN moved their mean barriers by up to 0.7 eV, and the standard errors leave that out.", "A stack has a gap if r²SCAN gives it over 0.3 eV at its one k-point. The others are averaged in, and the mean is unsound if they are the majority.", "By our own rule, a cell is partly crystallised if its cations' strongest Bragg peak is over half a perfect crystal's. Glassy ones have 0.15 to 0.4 of it, and some lie between.", "The hybrid's gaps of these glasses can miss those of real films by about 2 eV either way. Silica's is 9.9 eV against a measured 8.9 (Afanas'ev and Stesmans, 2000)."], "this_stack": {"electron_barrier_ev": 1.747, "hole_barrier_ev": 2.129, "r2scan_gap_at_one_k_point_ev": 0.053}, "mean_of_all_stacks": {"electron_barrier_ev": 1.628, "hole_barrier_ev": 2.249, "percent_with_a_gap": 70.0}, "partly_crystallised": false, "strongest_bragg_peak_of_the_cations": 0.219, "mean_atom_of_the_channel_faces": {"bonds_to_insulator_anions": 1.938, "bonds_to_insulator_cations": 0.062, "bonds_along_the_face": 0.0, "share_with_under_four_bonds": 0.062}, "largest_force_left_ev_angstrom": 0.211, "quench_ps": 13.8, "structure_from_learned_potential": {"lattice_angstrom": [[11.106, 0.0, 0.0], [0.0, 11.106, 0.0], [0.0, 0.0, 30.301]], "sites_fractional": [["Si", 0.0212, 0.0193, 0.4598], ["Ge", 0.228, 0.2304, 0.4561], ["Si", 0.0335, 0.519, 0.4616], ["Ge", 0.2243, 0.7466, 0.454], ["Si", 0.5057, 0.001, 0.4651], ["Ge", 0.7384, 0.1971, 0.4617], ["Si", 0.5203, 0.51, 0.4569], ["Ge", 0.7392, 0.7336, 0.4635], ["Si", 0.1175, 0.3738, 0.4127], ["Ge", 0.3794, 0.1171, 0.4151], ["Si", 0.1125, 0.8815, 0.4093], ["Ge", 0.3788, 0.6248, 0.4145], ["Si", 0.6249, 0.3596, 0.4172], ["Ge", 0.8856, 0.1159, 0.4103], ["Si", 0.6126, 0.8692, 0.4164], ["Ge", 0.8844, 0.6199, 0.4168], ["Si", 0.0004, 0.2508, 0.3661], ["Ge", 0.2484, 0.0009, 0.3667], ["Si", 0.9969, 0.7479, 0.3667], ["Ge", 0.2471, 0.4987, 0.3681], ["Si", 0.5008, 0.2456, 0.3685], ["Ge", 0.7426, 0.9932, 0.3685], ["Si", 0.5025, 0.7463, 0.3673], ["Ge", 0.7472, 0.4958, 0.3703], ["Si", 0.1223, 0.125, 0.3207], ["Ge", 0.3778, 0.375, 0.3207], ["Si", 0.1223, 0.625, 0.3207], ["Ge", 0.3778, 0.875, 0.3207], ["Si", 0.6223, 0.125, 0.3207], ["Ge", 0.8778, 0.375, 0.3207], ["Si", 0.6223, 0.625, 0.3207], ["Ge", 0.8778, 0.875, 0.3207], ["Si", 0.0027, 0.0, 0.2749], ["Ge", 0.2472, 0.25, 0.2749], ["Si", 0.0027, 0.5, 0.2749], ["Ge", 0.2472, 0.75, 0.2749], ["Si", 0.5027, 0.0, 0.2749], ["Ge", 0.7472, 0.25, 0.2749], ["Si", 0.5027, 0.5, 0.2749], ["Ge", 0.7472, 0.75, 0.2749], ["Si", 0.1223, 0.375, 0.2291], ["Ge", 0.3778, 0.125, 0.2291], ["Si", 0.1223, 0.875, 0.2291], ["Ge", 0.3778, 0.625, 0.2291], ["Si", 0.6223, 0.375, 0.2291], ["Ge", 0.8778, 0.125, 0.2291], ["Si", 0.6223, 0.875, 0.2291], ["Ge", 0.8778, 0.625, 0.2291], ["Si", 0.0027, 0.25, 0.1833], ["Ge", 0.2472, 0.0, 0.1833], ["Si", 0.0027, 0.75, 0.1833], ["Ge", 0.2472, 0.5, 0.1833], ["Si", 0.5027, 0.25, 0.1833], ["Ge", 0.7472, 0.0, 0.1833], ["Si", 0.5027, 0.75, 0.1833], ["Ge", 0.7472, 0.5, 0.1833], ["Si", 0.1223, 0.125, 0.1374], ["Ge", 0.3778, 0.375, 0.1374], ["Si", 0.1223, 0.625, 0.1374], ["Ge", 0.3778, 0.875, 0.1374], ["Si", 0.6223, 0.125, 0.1374], ["Ge", 0.8778, 0.375, 0.1374], ["Si", 0.6223, 0.625, 0.1374], ["Ge", 0.8778, 0.875, 0.1374], ["Si", 0.0023, 0.9986, 0.0934], ["Ge", 0.2478, 0.2517, 0.0907], ["Si", 0.0051, 0.5017, 0.0897], ["Ge", 0.2468, 0.7489, 0.0906], ["Si", 0.5038, 0.0026, 0.0898], ["Ge", 0.7478, 0.247, 0.0902], ["Si", 0.5064, 0.4977, 0.0933], ["Ge", 0.7504, 0.7484, 0.0902], ["Si", 0.1256, 0.3778, 0.0433], ["Ge", 0.3861, 0.1362, 0.0444], ["Si", 0.1217, 0.8803, 0.0471], ["Ge", 0.3821, 0.6204, 0.0493], ["Si", 0.628, 0.3806, 0.0461], ["Ge", 0.8835, 0.121, 0.0468], ["Si", 0.6225, 0.8736, 0.0445], ["Ge", 0.8823, 0.6247, 0.0424], ["Si", 0.0213, 0.2309, 0.0004], ["Ge", 0.2302, 0.0296, 0.0038], ["Si", 0.9881, 0.777, 0.9985], ["Ge", 0.2767, 0.4883, 0.998], ["Si", 0.4869, 0.2847, 0.9975], ["Ge", 0.7633, 0.9859, 0.997], ["Si", 0.5208, 0.7219, 0.0034], ["Ge", 0.7422, 0.5083, 0.9948], ["O", 0.2671, 0.6132, 0.7572], ["Hf", 0.6573, 0.5616, 0.542], ["O", 0.348, 0.0301, 0.8164], ["N", 0.7232, 0.0443, 0.9421], ["N", 0.6238, 0.3246, 0.6822], ["O", 0.7692, 0.5906, 0.8366], ["O", 0.4822, 0.1993, 0.8743], ["O", 0.299, 0.6834, 0.8757], ["O", 0.2363, 0.3172, 0.7816], ["O", 0.0761, 0.5612, 0.6096], ["O", 0.6933, 0.409, 0.7865], ["O", 0.7953, 0.1776, 0.5191], ["Hf", 0.1351, 0.6079, 0.8996], ["N", 0.2771, 0.2988, 0.5087], ["Mg", 0.9522, 0.8907, 0.6516], ["O", 0.1866, 0.9152, 0.8713], ["O", 0.1818, 0.4365, 0.6996], ["Hf", 0.9355, 0.469, 0.5717], ["O", 0.2274, 0.5864, 0.9566], ["Hf", 0.6677, 0.484, 0.6473], ["Hf", 0.1883, 0.045, 0.6367], ["O", 0.9344, 0.9582, 0.4969], ["N", 0.3457, 0.4, 0.8571], ["Hf", 0.4205, 0.3353, 0.5437], ["O", 0.0009, 0.6148, 0.7524], ["Mg", 0.4626, 0.2939, 0.646], ["N", 0.4504, 0.9603, 0.5145], ["Hf", 0.1609, 0.9761, 0.8073], ["Hf", 0.636, 0.5987, 0.7916], ["Hf", 0.7528, 0.53, 0.8983], ["O", 0.7892, 0.1314, 0.6072], ["Hf", 0.1691, 0.7146, 0.6291], ["Hf", 0.9655, 0.1099, 0.7371], ["O", 0.3096, 0.7229, 0.5853], ["O", 0.8083, 0.9609, 0.7461], ["Hf", 0.3602, 0.513, 0.7119], ["O", 0.2929, 0.5857, 0.6513], ["O", 0.038, 0.7445, 0.6806], ["O", 0.0679, 0.8257, 0.7858], ["O", 0.8132, 0.5129, 0.6836], ["O", 0.9673, 0.0284, 0.9084], ["Hf", 0.3026, 0.8964, 0.5552], ["O", 0.5491, 0.2134, 0.5361], ["N", 0.7861, 0.7974, 0.664], ["O", 0.6281, 0.6056, 0.4721], ["O", 0.911, 0.8638, 0.5885], ["O", 0.4508, 0.7681, 0.9605], ["N", 0.5935, 0.6625, 0.5946], ["Hf", 0.9037, 0.8173, 0.9058], ["O", 0.7535, 0.7186, 0.5234], ["O", 0.6914, 0.9394, 0.5696], ["N", 0.2781, 0.0822, 0.5754], ["Hf", 0.6827, 0.1532, 0.6663], ["N", 0.3862, 0.3838, 0.9726], ["O", 0.5937, 0.02, 0.6918], ["Hf", 0.1531, 0.743, 0.7385], ["Hf", 0.3406, 0.8336, 0.916], ["O", 0.2643, 0.8054, 0.6825], ["O", 0.4933, 0.4779, 0.5106], ["Hf", 0.6003, 0.0666, 0.8886], ["O", 0.6319, 0.0783, 0.4685], ["O", 0.882, 0.873, 0.9797], ["O", 0.1605, 0.0886, 0.7531], ["Hf", 0.8694, 0.6622, 0.7062], ["O", 0.5276, 0.8959, 0.7569], ["Hf", 0.5344, 0.0263, 0.5701], ["O", 0.8107, 0.5911, 0.5931], ["Hf", 0.8038, 0.0137, 0.8119], ["N", 0.1878, 0.1816, 0.8623], ["O", 0.8409, 0.3505, 0.6122], ["O", 0.8219, 0.3638, 0.887], ["N", 0.7541, 0.1507, 0.8596], ["O", 0.5594, 0.1688, 0.6154], ["O", 0.5835, 0.4855, 0.8967], ["O", 0.511, 0.5514, 0.6713], ["Hf", 0.7093, 0.2716, 0.568], ["O", 0.553, 0.2373, 0.9525], ["O", 0.8189, 0.1816, 0.7757], ["O", 0.847, 0.1795, 0.6882], ["Hf", 0.7528, 0.7746, 0.5964], ["Hf", 0.4642, 0.887, 0.8167], ["Hf", 0.2176, 0.2369, 0.7207], ["Hf", 0.3949, 0.9185, 0.7101], ["O", 0.3166, 0.0706, 0.6848], ["N", 0.0187, 0.1008, 0.5826], ["O", 0.4707, 0.9216, 0.8861], ["O", 0.494, 0.6988, 0.8199], ["O", 0.7853, 0.697, 0.9209], ["N", 0.1167, 0.1223, 0.4832], ["Mg", 0.9255, 0.7141, 0.8111], ["Hf", 0.8744, 0.0164, 0.5554], ["O", 0.4825, 0.2114, 0.7779], ["O", 0.7719, 0.4207, 0.5337], ["O", 0.037, 0.2738, 0.7268], ["N", 0.4771, 0.5, 0.7667], ["O", 0.9836, 0.3676, 0.811], ["Mg", 0.0579, 0.439, 0.7542], ["Hf", 0.1369, 0.3618, 0.8492], ["O", 0.4462, 0.9004, 0.6042], ["O", 0.345, 0.3669, 0.6038], ["O", 0.5096, 0.7968, 0.6828], ["O", 0.0835, 0.4389, 0.9034], ["Hf", 0.8496, 0.1632, 0.9175], ["Hf", 0.1535, 0.1872, 0.5464], ["Hf", 0.3537, 0.2144, 0.8248], ["O", 0.162, 0.2386, 0.6513], ["O", 0.2915, 0.8632, 0.7649], ["Hf", 0.3432, 0.5643, 0.8223], ["O", 0.1565, 0.8835, 0.6066], ["O", 0.0416, 0.7418, 0.9496], ["O", 0.6229, 0.6243, 0.9941], ["Hf", 0.9621, 0.202, 0.6351], ["O", 0.9867, 0.0439, 0.8039], ["O", 0.227, 0.8223, 0.5044], ["Hf", 0.1474, 0.0622, 0.9111], ["Hf", 0.5577, 0.3415, 0.7474], ["O", 0.9964, 0.6945, 0.8707], ["O", 0.622, 0.9725, 0.8303], ["O", 0.0701, 0.3388, 0.5865], ["Hf", 0.4509, 0.707, 0.6297], ["O", 0.3853, 0.3311, 0.7033], ["O", 0.5953, 0.4118, 0.5891], ["O", 0.1645, 0.5419, 0.8312], ["O", 0.9227, 0.2719, 0.964], ["N", 0.2691, 0.9649, 0.9513], ["Hf", 0.6781, 0.8635, 0.7155], ["Hf", 0.1884, 0.4198, 0.6317], ["Hf", 0.462, 0.3628, 0.9087], ["O", 0.1367, 0.6187, 0.4691], ["N", 0.029, 0.0433, 0.6737], ["Hf", 0.8146, 0.3114, 0.8211], ["N", 0.7336, 0.7022, 0.7506], ["O", 0.8481, 0.8614, 0.8443], ["O", 0.9939, 0.4775, 0.5103], ["N", 0.1256, 0.1395, 0.9777]]}, "structure_after_r2scan": {"lattice_angstrom": [[11.106, 0.0, 0.0], [0.0, 11.106, 0.0], [0.0, 0.0, 30.301]], "sites_fractional": [["Si", 0.029, 0.0276, 0.4626], ["Ge", 0.2373, 0.238, 0.4584], ["Si", 0.0358, 0.5229, 0.4579], ["Ge", 0.2289, 0.7478, 0.4526], ["Si", 0.5078, 0.012, 0.4634], ["Ge", 0.7416, 0.2037, 0.4602], ["Si", 0.5206, 0.5109, 0.4588], ["Ge", 0.7303, 0.7399, 0.4607], ["Si", 0.1238, 0.3751, 0.4117], ["Ge", 0.3794, 0.1229, 0.4136], ["Si", 0.1151, 0.8854, 0.4107], ["Ge", 0.3804, 0.6241, 0.4146], ["Si", 0.6245, 0.3627, 0.4172], ["Ge", 0.89, 0.1189, 0.4111], ["Si", 0.6113, 0.8749, 0.4144], ["Ge", 0.882, 0.6269, 0.4159], ["Si", 0.0033, 0.2522, 0.3663], ["Ge", 0.2488, 0.0022, 0.3667], ["Si", 0.9993, 0.7522, 0.3671], ["Ge", 0.2495, 0.5003, 0.3674], ["Si", 0.5024, 0.2479, 0.3679], ["Ge", 0.7463, 0.9964, 0.3685], ["Si", 0.5022, 0.7471, 0.3671], ["Ge", 0.7479, 0.4978, 0.3703], ["Si", 0.1223, 0.125, 0.3207], ["Ge", 0.3778, 0.375, 0.3207], ["Si", 0.1223, 0.625, 0.3207], ["Ge", 0.3778, 0.875, 0.3207], ["Si", 0.6223, 0.125, 0.3207], ["Ge", 0.8778, 0.375, 0.3207], ["Si", 0.6223, 0.625, 0.3207], ["Ge", 0.8778, 0.875, 0.3207], ["Si", 0.0027, 0.0, 0.2749], ["Ge", 0.2472, 0.25, 0.2749], ["Si", 0.0027, 0.5, 0.2749], ["Ge", 0.2472, 0.75, 0.2749], ["Si", 0.5027, 0.0, 0.2749], ["Ge", 0.7472, 0.25, 0.2749], ["Si", 0.5027, 0.5, 0.2749], ["Ge", 0.7472, 0.75, 0.2749], ["Si", 0.1223, 0.375, 0.2291], ["Ge", 0.3778, 0.125, 0.2291], ["Si", 0.1223, 0.875, 0.2291], ["Ge", 0.3778, 0.625, 0.2291], ["Si", 0.6223, 0.375, 0.2291], ["Ge", 0.8778, 0.125, 0.2291], ["Si", 0.6223, 0.875, 0.2291], ["Ge", 0.8778, 0.625, 0.2291], ["Si", 0.0027, 0.25, 0.1833], ["Ge", 0.2472, 0.0, 0.1833], ["Si", 0.0027, 0.75, 0.1833], ["Ge", 0.2472, 0.5, 0.1833], ["Si", 0.5027, 0.25, 0.1833], ["Ge", 0.7472, 0.0, 0.1833], ["Si", 0.5027, 0.75, 0.1833], ["Ge", 0.7472, 0.5, 0.1833], ["Si", 0.1223, 0.125, 0.1374], ["Ge", 0.3778, 0.375, 0.1374], ["Si", 0.1223, 0.625, 0.1374], ["Ge", 0.3778, 0.875, 0.1374], ["Si", 0.6223, 0.125, 0.1374], ["Ge", 0.8778, 0.375, 0.1374], ["Si", 0.6223, 0.625, 0.1374], ["Ge", 0.8778, 0.875, 0.1374], ["Si", 0.0002, 0.0002, 0.0935], ["Ge", 0.2467, 0.2522, 0.0904], ["Si", 0.0027, 0.5032, 0.0899], ["Ge", 0.2456, 0.7501, 0.0915], ["Si", 0.5014, 0.0031, 0.09], ["Ge", 0.7451, 0.2492, 0.0903], ["Si", 0.5048, 0.4974, 0.0923], ["Ge", 0.7488, 0.7485, 0.0906], ["Si", 0.1214, 0.3776, 0.0433], ["Ge", 0.3809, 0.1325, 0.043], ["Si", 0.118, 0.8787, 0.0475], ["Ge", 0.3776, 0.6211, 0.0488], ["Si", 0.6215, 0.3749, 0.0436], ["Ge", 0.8806, 0.1236, 0.0466], ["Si", 0.6176, 0.8707, 0.0449], ["Ge", 0.8769, 0.623, 0.042], ["Si", 0.0168, 0.234, 0.9995], ["Ge", 0.2202, 0.0283, 0.0036], ["Si", 0.9816, 0.7772, 0.0002], ["Ge", 0.2714, 0.4861, 0.9986], ["Si", 0.4789, 0.2792, 0.9948], ["Ge", 0.7581, 0.984, 0.0002], ["Si", 0.5161, 0.722, 0.0026], ["Ge", 0.735, 0.5081, 0.9938], ["O", 0.2432, 0.6349, 0.7592], ["Hf", 0.6638, 0.5775, 0.5422], ["O", 0.3368, 0.0404, 0.8126], ["N", 0.7174, 0.0404, 0.9446], ["N", 0.5958, 0.333, 0.6824], ["O", 0.7425, 0.6258, 0.8362], ["O", 0.4728, 0.2171, 0.8692], ["O", 0.2804, 0.6859, 0.8792], ["O", 0.2131, 0.3361, 0.7816], ["O", 0.0716, 0.5823, 0.6077], ["O", 0.6718, 0.4247, 0.7879], ["O", 0.8043, 0.1897, 0.5161], ["Hf", 0.1166, 0.6115, 0.9027], ["N", 0.2968, 0.3015, 0.5097], ["Mg", 0.9263, 0.9072, 0.6588], ["O", 0.1893, 0.9226, 0.8681], ["O", 0.161, 0.4575, 0.6996], ["Hf", 0.9471, 0.4887, 0.5674], ["O", 0.215, 0.5835, 0.9583], ["Hf", 0.625, 0.4926, 0.6489], ["Hf", 0.1736, 0.0432, 0.6362], ["O", 0.944, 0.9703, 0.5007], ["N", 0.3225, 0.4069, 0.8575], ["Hf", 0.432, 0.3405, 0.5494], ["O", 0.9704, 0.6277, 0.7521], ["Mg", 0.4047, 0.2493, 0.6523], ["N", 0.4469, 0.9817, 0.5122], ["Hf", 0.1471, 0.9884, 0.8057], ["Hf", 0.6092, 0.6159, 0.7924], ["Hf", 0.7202, 0.5608, 0.8975], ["O", 0.7762, 0.1521, 0.6067], ["Hf", 0.153, 0.7415, 0.6267], ["Hf", 0.9465, 0.128, 0.7402], ["O", 0.302, 0.7357, 0.5849], ["O", 0.7878, 0.9698, 0.7491], ["Hf", 0.3358, 0.532, 0.7142], ["O", 0.2721, 0.6241, 0.6566], ["O", 0.0212, 0.7604, 0.6799], ["O", 0.0456, 0.8349, 0.7875], ["O", 0.7817, 0.5321, 0.6751], ["O", 0.9661, 0.017, 0.909], ["Hf", 0.3031, 0.9086, 0.5541], ["O", 0.5657, 0.2236, 0.5374], ["N", 0.7659, 0.8149, 0.6651], ["O", 0.6295, 0.6071, 0.4703], ["O", 0.906, 0.8825, 0.5939], ["O", 0.4468, 0.7695, 0.9596], ["N", 0.5929, 0.666, 0.5979], ["Hf", 0.8921, 0.8262, 0.9075], ["O", 0.7331, 0.7453, 0.5195], ["O", 0.6949, 0.9543, 0.5682], ["N", 0.2777, 0.0967, 0.5794], ["Hf", 0.6593, 0.1681, 0.665], ["N", 0.3804, 0.3823, 0.972], ["O", 0.5708, 0.0404, 0.6945], ["Hf", 0.1257, 0.7591, 0.7388], ["Hf", 0.3375, 0.8372, 0.9155], ["O", 0.2399, 0.8739, 0.6705], ["O", 0.496, 0.482, 0.5119], ["Hf", 0.5876, 0.0895, 0.8947], ["O", 0.6358, 0.0848, 0.4667], ["O", 0.8782, 0.8757, 0.9824], ["O", 0.1422, 0.1119, 0.7539], ["Hf", 0.841, 0.6714, 0.705], ["O", 0.5039, 0.9075, 0.7578], ["Hf", 0.539, 0.0415, 0.5674], ["O", 0.8253, 0.6233, 0.5806], ["Hf", 0.7901, 0.0279, 0.8147], ["N", 0.1724, 0.1835, 0.8598], ["O", 0.8675, 0.3629, 0.6055], ["O", 0.7989, 0.409, 0.8832], ["N", 0.7524, 0.168, 0.8661], ["O", 0.5266, 0.1667, 0.6169], ["O", 0.5518, 0.5069, 0.8917], ["O", 0.4851, 0.5755, 0.6744], ["Hf", 0.7275, 0.2929, 0.5644], ["O", 0.5356, 0.2259, 0.948], ["O", 0.8013, 0.1943, 0.7788], ["O", 0.8238, 0.1838, 0.6895], ["Hf", 0.7478, 0.7895, 0.5968], ["Hf", 0.4606, 0.9105, 0.82], ["Hf", 0.1953, 0.2591, 0.7205], ["Hf", 0.3763, 0.9506, 0.71], ["O", 0.3074, 0.1108, 0.6827], ["N", 0.0174, 0.1243, 0.5857], ["O", 0.4636, 0.9434, 0.8897], ["O", 0.4722, 0.7205, 0.8214], ["O", 0.7629, 0.72, 0.9236], ["N", 0.1248, 0.132, 0.4841], ["Mg", 0.9047, 0.725, 0.8137], ["Hf", 0.8778, 0.0308, 0.558], ["O", 0.4586, 0.2227, 0.7743], ["O", 0.7768, 0.4398, 0.5296], ["O", 0.0111, 0.2915, 0.7228], ["N", 0.4516, 0.5141, 0.7693], ["O", 0.9652, 0.3761, 0.8108], ["Mg", 0.0388, 0.456, 0.7555], ["Hf", 0.1183, 0.3688, 0.8495], ["O", 0.4523, 0.9046, 0.5976], ["O", 0.3465, 0.3807, 0.6077], ["O", 0.4819, 0.8236, 0.6821], ["O", 0.069, 0.4415, 0.9047], ["Hf", 0.8497, 0.1495, 0.9218], ["Hf", 0.1581, 0.2037, 0.5488], ["Hf", 0.336, 0.2262, 0.8233], ["O", 0.1443, 0.2632, 0.6502], ["O", 0.2533, 0.8875, 0.7567], ["Hf", 0.3213, 0.5769, 0.8243], ["O", 0.1444, 0.8988, 0.5946], ["O", 0.0311, 0.7414, 0.9508], ["O", 0.6102, 0.618, 0.9903], ["Hf", 0.953, 0.213, 0.6419], ["O", 0.9725, 0.055, 0.8042], ["O", 0.2406, 0.8261, 0.5018], ["Hf", 0.1438, 0.0616, 0.9101], ["Hf", 0.5357, 0.3569, 0.7481], ["O", 0.977, 0.6989, 0.8726], ["O", 0.6099, 0.0023, 0.8321], ["O", 0.0993, 0.3713, 0.5767], ["Hf", 0.4416, 0.7263, 0.629], ["O", 0.362, 0.3516, 0.7049], ["O", 0.6046, 0.4213, 0.5869], ["O", 0.1439, 0.5496, 0.832], ["O", 0.9189, 0.2748, 0.9622], ["N", 0.2579, 0.9597, 0.9515], ["Hf", 0.6558, 0.8792, 0.7172], ["Hf", 0.1844, 0.4397, 0.6302], ["Hf", 0.445, 0.3732, 0.9058], ["O", 0.1351, 0.6247, 0.4679], ["N", 0.0159, 0.0569, 0.6756], ["Hf", 0.7957, 0.3293, 0.824], ["N", 0.7011, 0.7104, 0.7468], ["O", 0.8328, 0.8752, 0.8467], ["O", 0.9942, 0.4721, 0.5045], ["N", 0.1192, 0.1403, 0.9766]]}, "definitions": "The barrier for holes is the channel's valence edge less the insulator's, and that for electrons is the insulator's conduction edge less the channel's. By our own rule, the glass's valence edge passes over one filled level for every 20 anions, which in oxides usually puts it 0.2 to 0.7 eV under the highest, and with nitrogen can put it further. Its conduction edge passes over up to as many empty levels that are spread over fewer than ten atoms.", "run_times": ["r²SCAN and HSE06 on the channel's crystal in our DFT code (8 atoms): 40 s on 16 vCPUs (AMD EPYC).", "melt, quench and vibrations of the glass with PET-MAD, 6 runs (109 atoms): 1,259 to 2,112 s each on 4 vCPUs (AMD EPYC, Intel Xeon).", "r²SCAN relaxation of the glass in our DFT code, 6 runs (109 atoms): 216 to 1,172 s each on 16 vCPUs (AMD EPYC, Intel Xeon).", "levels of the glass in our DFT code, once with HSE06 and twice with dielectric-dependent PBE0, 6 runs (109 atoms): 766 to 1,844 s each on 16 vCPUs (Intel Xeon).", "melt and quench of the insulator on the channel with PET-MAD, 10 runs (223 atoms): 515 to 1,084 s each on 16 vCPUs (AMD EPYC, Intel Xeon).", "r²SCAN relaxation of the stack in our DFT code, 10 runs (223 atoms): 177 to 612 s each on 16 vCPUs (AMD EPYC, Intel Xeon)."]}